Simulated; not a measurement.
{"formula": "Li3MnNp3Se8", "space_group": "R-3m", "property": "magnetic ground state among collinear orders", "method": {"name": "r²SCAN", "program": "dft", "known_error": "On compounds of Ce, Yb and the actinides in our tests, it told rightly whether a magnet has a net moment or is an antiferromagnet in 29 of 41, and gave moments to 30 of 43 that have no magnetic order."}, "notes": ["The moments are spins alone, and a site's is that within a sphere whose radius is about 0.4 of its atom's shortest bond.", "A label such as Se1 counts that element's sites, in the structure's order.", "The values with spin–orbit coupling rest on a further run, with no atom moved and the spins started along c. All the others leave it out. A small change in an actinide's spin doesn't show that the coupling matters little.", "The polarisation is averaged over about 0.1 eV.", "A partly filled 5f shell has several states in r²SCAN, and a calculation can end in one that is up to 0.1 eV per atom above the lowest, with another gap and another ranking of the magnetic orders.", "The moments on neptunium are the spins alone, without the orbital moment, which opposes the spin and is usually as large or larger. The real moments on neptunium, and their order, may be quite different, or they may vanish.", "Without a U, r²SCAN can turn an insulating sulfide or selenide with moments into a metal, as r²SCAN did GaV₄S₈ in our tests, though most such metals had no gap in HSE06 either.", "r²SCAN can give a metal moments that are too large, or that the real one lacks, and can choose the wrong order."], "caution": "Some of these results are doubtful; see the notes after them.", "structure": {"cell": {"a": 8.157, "c": 19.245}, "sites": [["Li", "9d", 0.5, 0, 0.5], ["Mn", "3a", 0, 0, 0], ["Np", "9e", 0.5, 0, 0], ["Se", "6c", 0, 0, 0.247], ["Se", "18h", 0.1558, 0.8442, 0.0799]], "relaxed_in": "r²SCAN", "starting_structure": "a calculated one from the Alexandria database"}, "values": {"magnetic_order": "ferromagnetic", "kind_of_order_is_decided_in_this_method": true, "net_moment_μB_per_formula_unit": 15.0, "magnetisation_T": 0.47, "site_moments_μB": {"Mn": 4.15, "Np": 3.5, "Se1": -0.08, "Se2": -0.09}, "spin_polarisation_at_fermi_level_percent": 100, "whole_band_gap_of_the_insulating_spin_eV": 2.46, "with_spin_orbit": {"sizes_of_spin_moments_μB": {"Mn": 4.17, "Np": 3.32}, "net_spin_moment_μB_per_formula_unit": 14.64}, "without_it_on_the_same_k_points": {"sizes_of_spin_moments_μB": {"Mn": 4.14, "Np": 3.5}, "net_spin_moment_μB_per_formula_unit": 15.0}, "list_of_orders": [{"order": "parallel spins", "energy_meV_per_magnetic_atom": 0}, {"order": "spins opposed in none of the Mn–Np pairs at 4.08 Å, none of the Np–Np pairs at 4.08 Å and half of the Mn–Np pairs at 6.83 Å", "energy_meV_per_magnetic_atom": 3.5}, {"order": "spins opposed in none of the Mn–Np pairs at 4.08 Å, none of the Np–Np pairs at 4.08 Å and all of the Mn–Np pairs at 6.83 Å", "energy_meV_per_magnetic_atom": 8.4}, {"order": "Mn opposed to Np (spins opposed in all of the Mn–Np pairs at 4.08 Å, none of the Np–Np pairs at 4.08 Å and all of the Mn–Np pairs at 6.83 Å)", "energy_meV_per_magnetic_atom": 31}]}, "ground_state": {"method": "r²SCAN", "program": "dft", "energy_above_hull_meV_per_atom": 37}, "notes_on_the_results": {"notes": ["By their coarse meshes of k-points, the list's energies can be several meV off.", "This is the lowest state found from seven collinear starts. The list's distances and energies, per Mn or Np atom, are from rougher runs with fewer k-points, on the structure relaxed from parallel spins. With the full k-points, and relaxed only where that promised a gain, the best other state of short period (spins opposed in none of the Mn–Np pairs at 4.08 Å, none of Np–Np at 4.08 Å and all of Mn–Np at 6.83 Å) lies 8.3 meV per Mn or Np atom higher. An order that turns over less often, as with two layers up and two down, or unevenly, as with one spin in four, lies closer to parallel spins, at +4.3 meV per Mn or Np atom with the full k-points, but isn't counted as the best other state. The list leaves out further states, from +35 up.", "The ground state's Fermi level lies about 0.5 eV below a gap of about 0.6 eV, with 2 holes between them for every 15 atoms. It is a half-metal, with its gap in the minority spin. r²SCAN puts the filled 5f levels of neptunium too high and the empty ones too low, which can close a gap, and then makes its magnetic order and spin polarisation unreliable."]}}